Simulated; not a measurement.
{"formula": "Ti2I3Cl3", "space_group": "Pm", "property": "effective masses", "method": {"name": "r²SCAN+U+rVV10 without spin–orbit coupling or phonons, as the bare bands' conductivity masses, averaged over each edge's carriers at 300 K", "program": "The DFT code and BoltzTraP2 26.3.1"}, "notes": ["A carrier's mass is the harmonic mean over directions.", "The distance to the next band is the least at one k-point, among the states within 0.1 eV of the edge.", "Spin–orbit coupling on its heavy atoms can change the masses markedly.", "The moments are held in their order, which a real crystal may have lost at 300 K. Another order, even of nearly the same energy, can halve or double a heavy mass.", "Values are capped at 50 mₑ. A heavier mass is only rough, and the interpolation's noise can make it far too light.", "These masses can depend strongly on the U, and with the same U two codes differed by a quarter in one of our tests. Real carriers in such a crystal may hop as small polarons, which are left out.", "The remaining notes are on the crystal's structure and ground state.", "In our tests on five chlorides and bromides, the gap in r²SCAN with a U was up to 1.5 eV too narrow.", "r²SCAN+U+rVV10 can choose the wrong magnetic order, or give one to a crystal that really has none.", "A U can give moments to a compound with one d electron that really has none, as it does the metal SrVO₃, and VO₂, whose ions really pair."], "caution": "Some of these results are doubtful; see the notes after them.", "structure": {"cell": {"a": 6.487, "b": 6.234, "c": 7.03, "beta": 116.78}, "sites": [["Ti", "2c", 0, 0.2539, 0], ["I", "1a", 0.0392, 0, 0.6892], ["I", "1a", 0.3436, 0, 0.3127], ["I", "1b", 0.6522, 0.5, 0.6827], ["Cl", "1a", 0.7221, 0, 0.0134], ["Cl", "1b", 0.2891, 0.5, -0.0004], ["Cl", "1b", 0.9685, 0.5, 0.2583]], "relaxed_in": "r²SCAN+U+rVV10 (U = 1.4 eV on Ti)", "starting_structure": "a calculated one from the Open Quantum Materials Database"}, "values": {"electron_mass_mₑ": 8.0, "electron_masses_by_direction_mₑ": {"along b": 5.1, "along [101]": 9.5, "at 5° from [10−1]": 13}, "electron_density_of_states_mass_mₑ": 11, "effective_density_of_conduction_states_at_300_K_per_cm3": 9.5e+20, "distance_to_the_next_conduction_band_of_its_spin_eV": 0.0, "hole_mass_mₑ": 3.7, "hole_masses_by_direction_mₑ": {"along b": 1.3, "at 5° from the normal to the ab plane": 28, "at 5° from a": "over 50"}, "hole_density_of_states_mass_mₑ": 6.3, "effective_density_of_valence_states_at_300_K_per_cm3": 3.9e+20, "distance_to_the_next_valence_band_of_its_spin_eV": 0.0}, "ground_state": {"method": "r²SCAN+U+rVV10", "program": "dft", "energy_above_hull_meV_per_atom": 36, "magnetic_order": "antiferromagnetic"}, "notes_on_the_results": {"notes": ["Holes: 1.32 mₑ along b, 28.0 at 5° from the normal to the ab plane and 60 at 5° from a, with a harmonic mean of 3.70. Their density-of-states mass, with all bands and valleys, is 6.25 mₑ. At the edge's own wavevector, the next band of its spin lies 0.04 eV lower. Among the states within 0.1 eV of the edge, that vertical distance falls to zero.", "HSE06 puts a band edge in another valley, so the masses may differ from these.", "The magnetic cell is twice as large as the crystal's primitive cell. That folds the bands, so the next band can be the same one, brought from another wavevector."], "on_the_method": {"known_error": "We have no test on magnets or on bands as narrow as its electrons' and holes', whose masses depend strongly on the functional and the U, and whose real carriers often hop as small polarons."}}, "run_times": {"this_property": ["r²SCAN+U+rVV10 single point with band energies, 5 runs (16 atoms, 72 k-points, spin-polarised): from 32 s (bands at 33 k-points) to 5.4 min (bands at 320 k-points) on 16 vCPUs (Intel Xeon), summing to 14 min.", "BoltzTraP2, band interpolation and Boltzmann transport (16 atoms, 12 bands, 487 irreducible k-points): 5 s on 4 vCPUs (AMD EPYC).", "Together these used 3.6 vCPU-hours."]}}